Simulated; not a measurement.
{"formula": "C5H5Cs", "space_group": "Pnma", "property": "refractive index and optical absorption", "method": {"name": "r²SCAN+rVV10 by independent particles, moved to HSE06's gap, without excitons, local fields, phonons or spin–orbit coupling", "program": "dft", "known_error": "In our tests on 54 crystals with direct gaps over 1.2 eV, it missed the refractive index measured below the gap by 3% on average, while Abbe numbers were about a quarter too high, and absorption near the edge was often only half the measured."}, "notes": ["Local fields would lower the index and the absorption most for light polarised perpendicular to its chains.", "Coordinates of k are in the reciprocal axes of the conventional cell.", "The remaining notes are on the crystal's structure and ground state.", "The gap in r²SCAN+rVV10 is typically 20 to 30% too narrow, by our tests."], "structure": {"cell": {"a": 11.371, "b": 8.57, "c": 5.498}, "sites": [["Cs", "4c", 0.138, 0.25, 0.0188], ["C", "4c", 0.4265, 0.25, 0.0635], ["C", "8d", 0.1026, 0.6165, 0.7011], ["C", "8d", 0.1498, 0.6675, 0.9252], ["H", "4c", 0.4588, 0.25, 0.8786], ["H", "8d", 0.0904, 0.4975, 0.6394], ["H", "8d", 0.1796, 0.5954, 0.075]], "relaxed_in": "r²SCAN+rVV10", "starting_structure": "a measured one from the Crystallography Open Database"}, "values": {"refractive_index_at_long_wavelengths": 1.76, "electronic_permittivity": 3.09, "refractive_index_at_589_nm": 1.8, "refractive_index_at_589_nm_by_polarisation": {"along a": 1.73, "along b": 1.85, "along c": 1.81}, "birefringence_at_long_wavelengths": 0.107, "birefringence_at_589_nm": 0.118, "abbe_number": 28, "onset_of_direct_absorption_at_1_per_μm_eV": 5.1, "onset_above_band_gap_eV": 0.07, "onset_of_direct_absorption_at_10_per_μm_eV": 5.36, "direct_absorption_at_589_nm_per_μm": 0, "efficiency_of_an_ideal_solar_cell_0.5_μm_thick_by_direct_absorption_percent": 0.0}, "ground_state": {"method": "r²SCAN+rVV10", "program": "dft", "energy_above_hull_meV_per_atom": 49, "magnetic_order": "none"}, "notes_on_the_results": {"notes": ["Every transition is moved up by 0.74 eV, which makes the least direct gap 5.06 eV, as in HSE06. The band gap in HSE06 is 5.04 eV, and without phonons nothing is absorbed between the two.", "The transition across r²SCAN+rVV10's least direct gap, at a point near k = (0, 0, 0.08), is weak: its Kane energy 2|p|²/m is 0.18 eV, as a mean over polarisations (0.00 along a, 0.00 along b and 0.54 along c). The first transition at that point whose mean Kane energy is 1 eV or more lies 0.34 eV higher.", "Some polarisation reaches 1 per μm at 5.06 eV, and at 5.33 eV all of them do, a spread of 0.27 eV. By axis, it is first reached at 5.33 eV along a, 5.16 eV along b and 5.06 eV along c.", "Up to 12 eV, the mean ε₂, smoothed, has peaks of 5.6 at 5.9 eV and 2.2 at 8.0 eV.", "The onsets share the error of HSE06's gap. In our tests on crystals other than halides to which it gave 4 to 6 eV, HSE06 missed 14 measured band gaps by 0.4 eV on average, nearly always too narrow, and 28 edges of absorption by as much, either way.", "The remaining notes are on the crystal's structure and ground state.", "Its volume ends 7% smaller than in the measured structure from which it began. The calculation leaves out thermal and zero-point expansion."]}, "run_times": {"this_property": ["HSE06 single point with band energies (44 atoms, 18 k-points, bands at 8 k-points): 36 s on 16 vCPUs (AMD EPYC).", "r²SCAN+rVV10 single point with independent-particle optics, 2 runs (44 atoms, 36 k-points): 17 s (1 k-point for the optics, 72 empty bands) and 3.0 min (120 empty bands) on 16 vCPUs (AMD EPYC).", "Together these used 61 vCPU-minutes."]}}